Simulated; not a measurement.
{"formula": "Ag2ScInS4", "space_group": "I-4", "property": "Pockels effect", "method": {"name": "r²SCAN perturbation theory for χ⁽²⁾, the Raman tensors, the Born charges and the vibrations at Γ, in a clamped cell at 0 K and at low optical frequency", "program": "The DFT code, with our own scripts for combining those by Veithen, Gonze and Ghosez's formula", "known_error": "In our tests on ten bulk crystals with gaps over 1.5 eV in r²SCAN, a main entry was typically 16% from the measured one and 0.6 to 1.3 times it, but three or four times off against films of AlN and GaN, and other entries were rougher."}, "notes": ["r is in Voigt's notation, with x, y and z along a, b and c. Symmetry gives the entries that aren't listed, and all change sign in the inverted crystal.", "Each largest value is over all polarisations of the light and directions of the field. The field's sense, which isn't given, is the one that makes r positive, and its parts' signs follow that.", "A field E changes the refractive index n by −n³rE/2.", "The remaining notes are on the crystal's structure and ground state.", "r²SCAN puts Cu's and Ag's filled d levels too high, so such a compound's gap is typically 0.6 to 1.1 eV too narrow, and can close."], "values": {"largest_r_pm_per_V": 6.81, "largest_n3r_pm_per_V": 100, "largest_n3r_over_the_permittivity_along_the_field_pm_per_V": 11.0, "of_the_largest_r": {"light_polarised": "at θ = 55° from z and φ = −42° from x", "field": "at θ = 54° from z and φ = −43° from x", "electrons_part_pm_per_V": 3.54, "ions_part_pm_per_V": 3.27, "clamped_permittivity_along_the_field": 9.13, "vibrations_that_give_most": [{"frequency_cm-1": 345, "part_pm_per_V": 0.74, "kinetic_energy": "57% on S and 43% on Sc"}, {"frequency_cm-1": 202, "part_pm_per_V": 0.54, "kinetic_energy": "82% on S"}, {"frequency_cm-1": 206, "part_pm_per_V": 0.51, "kinetic_energy": "85% on S and 12% on Ag"}]}, "r_pm_per_V": {"r63": -5.95, "r41": -5.84, "r13": 0.52, "r51": 0.48}, "electrons_parts_pm_per_V": {"r63": -3.06, "r41": -3.08, "r13": 0.06, "r51": 0.06}, "ions_parts_pm_per_V": {"r63": -2.89, "r41": -2.76, "r13": 0.46, "r51": 0.42}, "refractive_indices_for_light_polarised": {"across c": 2.454, "along c": 2.445}}, "structure": {"cell": {"a": 5.837, "c": 11.459}, "sites": [["Ag", "2a", 0, 0, 0], ["Ag", "2c", 0, 0.5, 0.25], ["Sc", "2b", 0, 0, 0.5], ["In", "2d", 0, 0.5, 0.75], ["S", "8g", 0.2352, 0.2489, 0.6241]], "relaxed_in": "r²SCAN", "starting_structure": "a calculated one from the Alexandria database"}, "ground_state": {"method": "r²SCAN", "program": "dft", "energy_above_hull_meV_per_atom": 75, "magnetic_order": "none"}, "notes_on_the_results": {"notes": ["The electrons' response keeps r²SCAN's own gap, which is about 2.0 eV on its k-mesh, though a mesh can miss the band edges. The cell is clamped, as above its acoustic resonances, so the part that a piezoelectric strain adds is left out.", "The product n³r is largest for about the same light and field as r.", "The ratio of n³r to the clamped permittivity along the field is largest for about the same light and field as r."]}, "run_times": {"this_property": ["r²SCAN DFPT Raman tensors and χ⁽²⁾ with their ground state (8 atoms, 4×4×4 k-mesh, further k-points of its own for the field's response): 75 s on 16 vCPUs (Intel Xeon).", "r²SCAN DFPT Γ-point phonons, permittivity and Born charges with their ground state (8 atoms, 75 k-points, further k-points of its own for the field's response): 32 s on 16 vCPUs (Intel Xeon).", "Together these used 29 vCPU-minutes."]}}